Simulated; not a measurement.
{"title": "F₂ breaking the Si–Si back bond of (*Si)₃SiH, on Si(111), with one H on each top Si atom", "sort": "cleavage of a back bond", "process": "chemical etching, by neutral molecules or atoms in a vacuum, with no ions, light or solvent", "equation": "(*Si)₃SiH + F₂(g) → (*Si)₂SiHF + *SiF", "notation": "A star marks an atom that is bound to the rest of the solid, a dot a dangling bond, and (g) one molecule or atom in the gas.", "surface": "Si(111), with one H on each top Si atom.", "molecules": ["F₂, fluorine"], "series": [{"series": "A molecule breaks one of a surface atom's bonds (the proton's relay: none; the surface: Si(111), with one H on each top Si atom; the site: 1; the bond: to *Si (a back bond); the atom's end groups: H; the atom's bonds to the solid: 3)", "what_changes": "the etchant", "here": "F₂"}, {"series": "A molecule breaks one of a surface atom's bonds (the etchant: F₂; the proton's relay: none; the surface: Si(111), with one H on each top Si atom; the site: 1; the bond: to *Si (a back bond); the atom's bonds to the solid: 3)", "what_changes": "the atom's end groups", "here": "H"}, {"series": "A molecule breaks one of a surface atom's bonds (the etchant: F₂; the proton's relay: none; the atom's end groups: H; the atom's bonds to the solid: 3; the kind of bond: one to the solid)", "what_changes": "the surface and its site, and where an atom has unlike bonds the one that breaks", "here": "Si(111), with one H on each top Si atom; site 1; (*Si)₃SiH; bond to *Si (a back bond)"}], "method": {"slab": "The slab was cut from the bulk crystal, with 3 bilayers and an H-capped back. The lowest bilayer and its H are held. For this record DFT relaxed all but the 27 held atoms of the slab's 72 (Si₅₄H₁₈), in a periodic cell of 11.53 by 11.53 Å at 120° (1.15 nm²) that is 22.5 Å high.", "dft": "Plane-wave PAW DFT, with a cutoff of 570 eV (around which the plane waves fade out), a 2×2 mesh of k-points shifted from Γ by 0.5 and 0.5 of a step, Gaussian smearing of 0.01 eV and a dipole correction. Each gas is one molecule in a box, at the same cutoff. Structures were converged on r²SCAN+rVV10's own forces, to 0.03 eV/Å unless a doubt says otherwise, by our optimiser, in which a learned potential only chooses the next point. Each energy is then a single point with a search for lower electronic states, magnetic ones included. The values in HSE06-D3(BJ), rev-vdW-DF2, RPBE and ωB97M-V are such single points on r²SCAN+rVV10's structures, and not those methods' own minima or saddles. RPBE has no dispersion term, so can put a state that dispersion binds, as it does a large adsorbed molecule, far too high.", "search": "Paths were searched with the potential PET-MAD (PET-MAD-S 1.6, learned from r²SCAN without spin), with D3(BJ) added. From 3 choices of reacting atoms it relaxed 80 poses with the bonds half made, tried to climb from 16 of them to saddles, and drove the bonds from 26 other starts, and found 0 paths. A path, or another reaction altogether, may exist. Beside those counts, a second search from 40 new starts, with another learned potential, offered DFT no further path. Paths that begin after some other reaction were refused. That was so for 24 of the first search's tries, so another reaction may come first. Products with no other broken bond were also sought from every side of the bond. In a further try DFT led the etchant to the bond along 1 open line, which PET-MAD had helped to choose. On a line, one of the etchant's atoms was held near points 0.2 Å apart while the rest relaxed roughly, and was then let go. Saddles were sought freely from the humps of any line that ended as asked. Of 1 start, none gave the step's new bonds with no other change, and 1 took the etchant to another atom or bond.", "zero_point_terms": "They are harmonic, from the vibrations of 12 atoms at and around the reacting bonds, with all the others held."}, "known_errors": ["Where 17 saddles from the same search were set against experiments, mostly for small molecules on silicon and metals, r²SCAN+rVV10's energy from the gas was off by 0.38 eV on average (70% of their mean size), and too low in 16. Against seven measured activation energies of eliminations from silanes, halodisilanes and germanes in the gas, r²SCAN+rVV10 with zero-point terms was off by 0.18 eV on average (8%), and missed our mark on the changes between like reactions (0.28 eV off, or about 100% of their mean size). On those molecules ωB97M-V (7%) and CCSD(T) (5%) met our marks. The highest step of one atom's removal didn't predict the measured activation energies of eight whole etches of Si and SiO₂, and missed our mark. Three of those, all by halogens or their atoms, had a stage for which no path to a stable product was found, and the other five were off by 0.8 eV on average (about 80%).", "In a random 44 steps with a whole barrier, a harder search from another seed moved that by a mean 0.04 eV (3%), and lowered no highest saddle by over 0.05 eV, but in two it found only a barrier 0.3 or 0.5 eV (5 or 48%) higher. Of eight with a partial or stray path, it lowered one by 1.05 eV (75% of those barriers' mean). Of 11 with no barrier, it gave a saddle in one. ", "Energies are electronic ones, extrapolated to no smearing, with no zero-point, thermal or entropy terms and no spin–orbit coupling. They hold for this slab and coverage, and the slab's size wasn't varied for this case."], "doubts": ["In this step both of the molecule's halves form new bonds. A step in which one atom is taken and the rest escapes as a radical wasn't searched, and may be easier."], "reacting_bonds": {"mechanism_searched": "The reacting Si atom gains F, and the Si atom from which it parts gains F.", "where_the_product's_search_began": "directly", "bonds_to_form": ["Si46–F73", "Si45–F74"], "bonds_to_break": ["F73–F74", "Si46–Si45"]}, "outcome": "No path for this step was found, so the barrier is unknown. The search ended thus: “The search with the potential found no path.” The product is the lowest that a separate search with the potential found, relaxed by DFT.", "values": [{"quantity": "barrier", "definition": "No path was found.", "eV": null}, {"quantity": "reaction energy", "definition": "The energy of the surface after the step less that of the reactants apart. It's negative where the step releases energy. In the surface after the step F74 lies 1.7 Å under Si46, where it may not get directly from the gas.", "eV": {"r²SCAN+rVV10": -6.52, "HSE06-D3(BJ)": -6.26, "rev-vdW-DF2": -6.19, "RPBE": -5.44, "ωB97M-V": -6.68}, "agreement": "The slab's 4 methods with dispersion agree on the sign, and span 0.49 eV, or 8% of r²SCAN+rVV10's value. RPBE, without dispersion, has the same sign as r²SCAN+rVV10.", "zero_point_term_to_add_eV": {"r²SCAN+rVV10": 0.08}}], "states": {"about": "All of these are r²SCAN+rVV10's, unless a key names another method. An atom's number is its place in the cell, and a bonded neighbour is any atom within about 1.3 times the sum of the covalent radii, which at a saddle can be a mere contact. Energies count from the surface before the step, with any arriving gas far away. Stiff vibrations are the harmonic ones above 1300 cm⁻¹, of the atoms around the reacting bonds alone. Bader's charges are left out where their basins were doubtful, and on a slab with covalent bonds between like atoms, where their signs can mislead. Löwdin's are on another scale, and are too positive by the electrons that their orbitals miss, as their mean shows. A slab's gap and edges are those of the whole thin slab at its k-points, surface states and underside included, so they aren't the material's own. Those points omit Γ, so they can overstate even the slab's gap, and serve only to compare states. Where a molecule has no bound empty level, its LUMO is a state of its box. The dipole is the whole cell's, and is positive where its positive end is on top.", "in_order": [{"state": "the surface before the step", "is": "a minimum", "lengths_Å": {"Si46–Si45": 2.34}, "stiff_vibrations_per_cm": [2142, 2144, 2150], "bonded_neighbours_Å": {"Si45": "Si46 2.34, Si54 2.35, Si48 2.35, Si30 2.35", "Si46": "H64 1.49, Si45 2.34, Si37 2.35, Si43 2.35"}, "loewdin_charges_e": {"Si45": 0.02, "Si46": 0.15, "mean of all atoms": 0.04}, "gap_eV": {"r²SCAN+rVV10": 1.42, "HSE06-D3(BJ)": 1.85}, "band_edges_from_the_vacuum_eV": {"r²SCAN+rVV10": {"highest_filled": -5.04, "lowest_empty": -3.62}, "HSE06-D3(BJ)": {"highest_filled": -5.27, "lowest_empty": -3.43}}, "dipole_e_Å": 0.0}, {"state": "the arriving gas", "is": "a molecule of F₂", "lengths_Å": {"F73–F74": 1.4}, "bonded_neighbours_Å": {"F73": "F74 1.40", "F74": "F73 1.40"}, "loewdin_charges_e": {"F73": 0.02, "F74": 0.02, "mean of all atoms": 0.02}, "homo_lumo_gap_eV": {"r²SCAN+rVV10": 4.73, "HSE06-D3(BJ)": 7.19}}, {"state": "the surface after the step", "is": "a minimum", "energy_eV": -6.52, "lengths_Å": {"Si46–F73": 1.62, "Si45–F74": 1.65, "F73–F74": 2.48, "Si46–Si45": 3.61}, "stiff_vibrations_per_cm": [2144, 2164, 2166], "bonded_neighbours_Å": {"Si45": "F74 1.65, Si30 2.30, Si48 2.31, Si54 2.31", "Si46": "H64 1.50, F73 1.62, F74 2.28, Si43 2.36, Si37 2.36", "F73": "Si46 1.62", "F74": "Si45 1.65, Si46 2.28"}, "loewdin_charges_e": {"Si45": 0.59, "Si46": 0.84, "F73": -0.48, "F74": -0.47, "mean of all atoms": 0.04}, "gap_eV": {"r²SCAN+rVV10": 1.55, "HSE06-D3(BJ)": 1.97}, "band_edges_from_the_vacuum_eV": {"r²SCAN+rVV10": {"highest_filled": -5.25, "lowest_empty": -3.71}, "HSE06-D3(BJ)": {"highest_filled": -5.49, "lowest_empty": -3.52}}, "dipole_e_Å": -0.1, "other_bonds_since_the_reactants": "Si46–F74 formed"}]}, "structures": {"about": "Positions in Å of the reacting groups and the atoms that hold them, with the vacuum along +z. The minima and saddles are r²SCAN+rVV10's. The slab is periodic in its plane, so two bonded atoms may be printed a cell apart.", "the surface before the step": "Si30 3.84 2.22 11.42; Si37 5.77 5.55 13.77; Si43 1.93 5.55 13.77; Si45 3.85 2.22 13.77; Si46 3.85 4.44 14.53; Si48 5.77 1.11 14.53; Si54 1.93 1.11 14.53; H64 3.85 4.44 16.03", "the surface after the step": "Si30 3.84 2.07 11.24; Si37 5.77 5.72 13.89; Si43 1.92 5.72 13.89; Si45 3.85 2.03 13.54; Si46 3.84 5.25 15.16; Si48 5.77 1.20 14.52; Si54 1.92 1.19 14.52; H64 3.85 6.25 16.28; F73 3.84 3.85 15.98; F74 3.84 3.68 13.51"}, "run_times": ["search for the step's paths with the learned potential PET-MAD and D3(BJ), 2 runs (74 atoms): 654 to 3,009 s each on 16 vCPUs (AMD EPYC).", "starts for a second search with the learned potential PET-MAD and D3(BJ), 2 runs (74 atoms): 253 to 255 s each on 8 vCPUs (AMD EPYC, Intel Xeon).", "searches for saddles and their ends with a learned potential, and not DFT, 2 runs (74 atoms): 267 s each on one shared H100.", "search for the lowest product with the learned potential PET-MAD and D3(BJ) (74 atoms): 136 s on 16 vCPUs (Intel Xeon).", "r²SCAN+rVV10 relaxation, with the learned potential PET-MAD choosing the steps, 4 runs (72 to 74 atoms): 23 to 60 s each on 16 vCPUs (AMD EPYC, Intel Xeon).", "r²SCAN+rVV10 single point, with a search for lower electronic states, 6 runs (72 to 74 atoms): 38 to 147 s each on 16 vCPUs (AMD EPYC).", "r²SCAN+rVV10 relaxation of a molecule in the DFT code, with the learned potential PET-MAD choosing the steps (2 atoms): 16 s on 8 vCPUs (AMD EPYC).", "r²SCAN+rVV10 single point of a molecule in the DFT code, with a search for lower electronic states (2 atoms): 18 s on 8 vCPUs (AMD EPYC).", "rev-vdW-DF2 single point of a molecule in the DFT code, with a search for lower electronic states (2 atoms): 8 s on 8 vCPUs (AMD EPYC).", "RPBE single point of a molecule in the DFT code, with a search for lower electronic states (2 atoms): 5 s on 8 vCPUs (AMD EPYC).", "HSE06-D3(BJ) single point of a molecule in the DFT code, with a search for lower electronic states (2 atoms): 14 s on 8 vCPUs (AMD EPYC).", "ωB97M-V single point of a molecule in the DFT code, with a search for lower electronic states (2 atoms): 33 s on 8 vCPUs (AMD EPYC).", "rev-vdW-DF2 single point, with a search for lower electronic states, 4 runs (72 to 74 atoms): 28 to 36 s each on 16 vCPUs (AMD EPYC).", "RPBE single point, with a search for lower electronic states, 4 runs (72 to 74 atoms): 23 to 38 s each on 16 vCPUs (AMD EPYC).", "HSE06-D3(BJ) single point, with a search for lower electronic states, 4 runs (72 to 74 atoms): 13 to 21 s each on one H200.", "ωB97M-V single point, with a search for lower electronic states, 3 runs (72 to 74 atoms): 28 to 43 s each on one H200.", "r²SCAN+rVV10 force constants by finite differences in the DFT code, 4 runs (72 to 74 atoms): 327 to 475 s each on 16 vCPUs (AMD EPYC).", "r²SCAN+rVV10 force constants by finite differences in the DFT code (2 atoms): 20 s on 8 vCPUs (AMD EPYC).", "r²SCAN+rVV10 search for saddles and their ends in the DFT code, with the learned potential PET-MAD choosing the steps (74 atoms): 253 s on 16 vCPUs (AMD EPYC).", "ωB97M-V single point, with a search for lower electronic states (74 atoms): 39 s on one H100.", "search for open lines to the bond with the learned potential PET-MAD and D3(BJ) (74 atoms): 391 s on 16 vCPUs (AMD EPYC).", "r²SCAN+rVV10 search for a direct attack in the DFT code, with the learned potential PET-MAD choosing the steps (74 atoms): 659 s on 16 vCPUs (Intel Xeon).", "search for an intact product with the learned potential PET-MAD and D3(BJ) (74 atoms): 358 s on 16 vCPUs (AMD EPYC)."]}